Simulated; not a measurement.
{"formula": "C12H10O2S2", "space_group": "P2_1/c", "property": "orbital make-up of the electronic states", "method": {"name": "r²SCAN+rVV10, with Löwdin's projections of the states", "program": "our DFT code", "known_error": "In our tests on 61 crystals, our DFT code and VASP agreed within 0.05 eV on a centre and 1 point on a share nine times in ten, but another choice of orbitals often changes a share by 10 to 60% of itself, and typically moves a centre by 0.1 eV, or by 0.3 for an early metal's d and 0.7 for a metal's p."}, "notes": ["Our DFT code projects the states on free atoms' orbitals, made orthogonal by Löwdin's method, and our own script averages over energy, so counts and shares are approximate.", "A shell's centre is the mean energy of the middle 80% of its filled states, over all its element's atoms, and its marks are the means around their 10% and 90% points. Its count includes its share of the bonds, so a formally empty shell has one too.", "What a shell has below the lowest energy that is counted, as in the 2s bands of N, O and F, is left out, so its count can be short.", "Energies are from the valence-band top, and states are counted down to −12 eV. A shell may have gaps between its marks, so its centre is a mean and needn't be a level. Weight in a distant band can pull a mark far out, and the centre too.", "The shares of the highest filled and the lowest empty state are means over any states that are degenerate with them. Those within 0.3 eV can differ, since a flatter band nearby can outweigh that state.", "The rest of the states lies in shells that aren't named, such as most elements' outer s, or in no orbital, as between the atoms.", "The remaining notes are on the crystal's structure and ground state.", "In a crystal of molecules, the gap in r²SCAN+rVV10 was typically 35 to 45% narrower than by G₀W₀ in our tests."], "structure": {"cell": {"a": 5.464, "b": 6.115, "c": 16.63, "beta": 106.98}, "sites": [["C", "4e", 0.0087, 0.2197, 0.0838], ["C", "4e", 0.0822, 0.0997, 0.0151], ["C", "4e", 0.16, 0.0881, 0.6187], ["C", "4e", 0.325, 0.7421, 0.2014], ["C", "4e", 0.3576, -0.0094, 0.5957], ["C", "4e", 0.4502, 0.6998, 0.1422], ["H", "4e", 0.0679, 0.2133, 0.963], ["H", "4e", 0.2851, 0.0559, 0.038], ["H", "4e", 0.3575, 0.6249, 0.746], ["H", "4e", 0.3986, 0.1969, 0.8666], ["H", "4e", 0.4339, 0.0587, 0.548], ["O", "4e", 0.1709, 0.6611, 0.3909], ["S", "4e", 0.0943, 0.5537, 0.1997]], "relaxed_in": "r²SCAN+rVV10", "starting_structure": "a measured one from the Crystallography Open Database"}, "values": {"filled_shells": {"C 2p": {"electrons_per_atom": 2.8, "centre_eV": -4.5, "lower_mark_eV": -8.7, "upper_mark_eV": -0.5}, "H 1s": {"electrons_per_atom": 0.7, "centre_eV": -5.53, "lower_mark_eV": -9.2, "upper_mark_eV": -2.8}, "O 2p": {"electrons_per_atom": 4.6, "centre_eV": -2.91, "lower_mark_eV": -6.3, "upper_mark_eV": -0.2}, "S 3p": {"electrons_per_atom": 3.7, "centre_eV": -2.96, "lower_mark_eV": -7.0, "upper_mark_eV": -0.6}}, "shares_within_0.3_eV_of_the_valence_band_top_percent": {"C 2p": 49, "O 2p": 44, "S 3p": 3, "H 1s": 1, "the rest": 3}, "shares_within_0.3_eV_of_the_conduction_band_bottom_percent": {"C 2p": 63, "O 2p": 17, "S 3p": 13, "H 1s": 3, "the rest": 4}, "shares_of_the_highest_filled_state_percent": {"C 2p": 84, "O 2p": 14, "S 3p": 1, "the rest": 1}, "shares_of_the_lowest_empty_state_percent": {"C 2p": 61, "O 2p": 18, "S 3p": 15, "H 1s": 4, "the rest": 3}}, "ground_state": {"method": "r²SCAN+rVV10", "program": "our DFT code", "energy_above_hull_meV_per_atom": 203, "magnetic_order": "none"}, "notes_on_the_results": {"notes": ["The remaining notes are on the crystal's structure and ground state.", "Its volume ends 7% smaller than in the measured structure from which it began. The calculation leaves out thermal and zero-point expansion."]}, "run_times": {"this_property": ["Our DFT code, r²SCAN+rVV10 single point with density of states (52 atoms, 60 k-points, 360-point k-mesh for the density of states): 2.6 min on 16 vCPUs (Intel Xeon)."]}}